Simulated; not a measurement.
{"formula": "Na5ReN4", "space_group": "Pmmn", "property": "relaxed structure and formation energy", "method": {"name": "r²SCAN", "program": "dft", "known_error": "On compounds other than oxides and halides in our tests, it missed measured formation enthalpies by 0.06 eV per atom and volumes by 1.6% on average. Its competing phases and elements may have used any of our builds. Put on one zero, their energies agreed within 0.13 meV per atom in nine of ten, but about one magnetic run in fifty ended in another state."}, "notes": ["A learned potential took the relaxation's first steps, and DFT finished it. No distortion of lower symmetry was looked for, except any that an order of spins or orbitals brings, so the crystal may be unstable against one.", "The values with spin–orbit coupling rest on a further run, with no atom moved. All the others leave it out.", "The hull is built from a list of measured and predicted phases of these elements, in the same method. Most of those were relaxed by a learned potential and then loosely by DFT, which in a few left the potential's cell as it was.", "In our tests the cohesive energies of 22 transition metals missed by 0.4 eV per atom on average, and a compound carries its elements' errors in proportion.", "A label such as Na1 counts that element's sites, in the structure's order.", "The formation energy is relative to bcc Na, hcp Re and N₂ molecules.", "Our list of phases has no other structure of this formula, so none was compared.", "The gap in r²SCAN is typically 20 to 30% too narrow, by our tests."], "structure": {"origin_choice": 2, "cell": {"a": 7.268, "b": 7.553, "c": 5.604}, "sites": [["Na", "2a", 0.25, 0.25, 0.1757], ["Na", "8g", 0.0147, 0.56, 0.2607], ["Re", "2b", 0.25, 0.75, 0.7839], ["N", "4e", 0.25, 0.548, 0.9652], ["N", "4f", 0.5411, 0.25, 0.3978]], "relaxed_in": "r²SCAN", "before_relaxation": {"source": "a calculated one from the Alexandria database", "space_group": "Pmmn", "origin_choice": 2, "cell": {"a": 7.321, "b": 7.669, "c": 5.667}, "sites": [["Na", "2a", 0.25, 0.25, 0.1753], ["Na", "8g", 0.0144, 0.56, 0.2607], ["Re", "2b", 0.25, 0.75, 0.7839], ["N", "4e", 0.25, 0.5485, 0.9653], ["N", "4f", 0.5404, 0.25, 0.3988]]}}, "values": {"formation_energy_eV_per_atom": -0.438, "energy_above_hull_meV_per_atom": 0, "cohesive_energy_eV_per_atom": 3.65, "band_gap_eV": 2.47, "gap_is_direct": true, "least_direct_gap_eV": 2.47, "density_g_per_cm3": 3.86, "volume_Å3_per_atom": 15.38, "magnetic_order": "none", "formation_energy_with_spin_orbit_eV_per_atom": -0.431, "band_gap_with_spin_orbit_eV": 2.47, "least_direct_gap_with_spin_orbit_eV": 2.47, "dimensions_of_bonding": 3, "is_polar": false, "nearest_neighbours_Å": {"Re–N": 1.83, "Na–N": 2.38}, "neighbours": {"Na1": "4 N (2 at 2.45 and 2 at 2.54 Å) [NaN₄ tetrahedron, angles 104 to 125°]", "Na2": "4 N at 2.38 to 2.50 Å [NaN₄, with angles of 74 to 133°]", "Re": "4 N at 1.83 Å [ReN₄ tetrahedron]", "N1": "1 Re at 1.83 Å and 5 Na (2 at 2.38, 2 at 2.44 and 1 at 2.54 Å)", "N2": "1 Re at 1.83 Å and 5 Na (2 at 2.40, 1 at 2.45 and 2 at 2.50 Å)"}, "shortest_distances_of_other_pairs_Å": {"Na–Na": 2.84, "Na–Re": 3.04}, "lowest_mixture_of_other_formulas": [{"formula": "Na7Re2N7", "space_group": "P1", "share_of_atoms": 0.8, "formation_energy_eV_per_atom": -0.441, "structure_is_from": "our own calculations"}, {"formula": "Na", "share_of_atoms": 0.125}, {"formula": "NaN2", "space_group": "P4/mmm", "share_of_atoms": 0.075, "formation_energy_eV_per_atom": -0.142, "structure_is_from": "OQMD"}], "energy_above_that_mixture_meV_per_atom": -74}, "notes_on_the_results": {"notes": ["Through its 4 N, Na1 shares edges with 4 Na, and corners with 8 Na (Na–N–Na 87 to 110°) and 4 Re. Through its 4 N, Na2 shares edges with 3 Na and 1 Re, and corners with 10 Na (Na–N–Na 73 to 160°) and 2 Re. Through its 4 N, Re shares edges with 4 Na, and corners with 12 Na.", "The relaxed crystal is itself among the listed phases, one built by analogy.", "No moments survive from a start with parallel spins.", "The band gap is direct, at Γ."]}, "run_times": {"relaxation_and_ground_state": ["The learned potential PET-MAD, first guess at the structure, which DFT may not use (20 atoms): 16 s on 4 vCPUs (AMD EPYC).", "r²SCAN single point, 3 runs (20 atoms): from 14 s (24 k-points) to 27 s (36 k-points, spin-polarised) on 4 vCPUs (Intel Xeon), summing to 65 s.", "r²SCAN relaxation (20 atoms, 36 k-points, 5 steps): 9 s on 16 vCPUs (Intel Xeon).", "r²SCAN single point with band energies (20 atoms, 36 k-points, bands at 55 k-points): 13 s on 16 vCPUs (Intel Xeon).", "r²SCAN single point with band energies (20 atoms, 36 k-points, bands at 4 k-points): 14 s on 4 vCPUs (Intel Xeon).", "r²SCAN+SOC single point with band energies (20 atoms, 24 k-points, bands at 11 k-points): 16 s on 16 vCPUs (Intel Xeon).", "Together these used 16 vCPU-minutes."]}}